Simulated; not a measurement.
{"formula": "BaV8O16", "space_group": "P-1", "property": "Bader charges", "method": {"name": "r²SCAN+U (U = 1 eV on V), with Bader's analysis of the density", "program": "our DFT code", "known_error": "In our tests on over 100 crystals, our DFT code's and VASP's mean charges of an element differed by 0.01 e in the median, and by about 0.3 e at most, in perchlorates, where our DFT code's match a calculation with all the electrons."}, "notes": ["Sites are numbered by element in the order of the structure's list, and are given only where an element's atoms differ by 0.05 e or more.", "A Bader charge is not an oxidation state: in a salt it's usually smaller, and in an alloy it also counts how the atoms share the space.", "Our own script averages the atoms' charges, and gives any maximum of the density on a bond between two like atoms of a non-metal or metalloid to those atoms.", "The remaining notes are on the crystal's structure and ground state.", "In our tests on oxides, the gap in r²SCAN with a U missed measured ones by 0.5 eV on average, and was about as often too wide as too narrow.", "r²SCAN+U can choose the wrong magnetic order, or give one to a crystal that really has none."], "caution": "The crystal's structure or ground state is in some doubt; see the notes after the results.", "values": {"mean_charges_e": {"Ba": 1.72, "V": 2.16, "O": -1.19}, "charges_of_unlike_sites_e": {"V1": 2.21, "V2": 2.2, "V3": 2.2, "V4": 2.01, "O1": -1.2, "O2": -1.18, "O3": -1.21, "O4": -1.18, "O5": -1.22, "O6": -1.15, "O7": -1.18, "O8": -1.16}, "mean_basin_volumes_Å3": {"Ba": 25.1, "V": 7.1, "O": 12.7}}, "structure": {"cell": {"a": 6.013, "b": 7.064, "c": 7.16, "alpha": 87.21, "beta": 78.24, "gamma": 77.89}, "sites": [["Ba", "1a", 0, 0, 0], ["V", "2i", 0.0842, 0.5023, 0.1793], ["V", "2i", 0.1723, 0.8154, 0.5004], ["V", "2i", 0.3361, 0.1856, 0.4885], ["V", "2i", 0.4204, 0.488, 0.8208], ["O", "2i", 0.0228, 0.2958, 0.6354], ["O", "2i", 0.1454, 0.0408, 0.3585], ["O", "2i", 0.161, 0.6369, 0.7042], ["O", "2i", 0.1613, 0.3538, 0.9615], ["O", "2i", 0.3217, 0.6439, 0.0523], ["O", "2i", 0.3265, 0.3671, 0.301], ["O", "2i", 0.3481, 0.9556, 0.6388], ["O", "2i", 0.4794, 0.7011, 0.3797]], "relaxed_in": "r²SCAN+U (U = 1 eV on V)", "starting_structure": "a calculated one from the Alexandria database"}, "ground_state": {"method": "r²SCAN+U", "program": "our DFT code", "energy_above_hull_meV_per_atom": 5, "magnetic_order": "ferromagnetic", "kind_of_order_is_decided_in_this_method": false}, "notes_on_the_results": {"notes": ["The basins leave out 2% of the cell, where the density is under 0.001 electrons per bohr³.", "The remaining notes are on the crystal's structure and ground state.", "The magnetic order is undecided, since the lowest states are too close to rank with confidence.", "The gap depends on the order: in r²SCAN+U and on the same k-points, another state, with opposed spins and no net moment, has a gap that is 0.25 eV wider."]}, "run_times": {"this_property": ["Our DFT code, r²SCAN+U single point with Bader charges (25 atoms, 144 k-points, spin-polarised): 2.0 min on 16 vCPUs (AMD EPYC)."]}}